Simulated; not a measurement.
{"material": "amorphous SiO₂/largely crystalline HfO₂ with an oxide layer of 50% Be and 50% Ra", "family": "dipole layers between amorphous silica and largely crystalline hafnia", "design": {"dopant": "Ra", "codopant": "Be", "share": 50}, "added_cations_1e14_per_cm2": {"Be": 3.63, "Ra": 3.63}, "method": "Learned potentials made this structure. NEP89 quenched the two films, and PET-MAD relaxed them, and then, with every mass set to 25 u, melted the middle of the stack at 5000 K, held it at 3200 K for 4.5 ps, cooled it to 1400 K in 9 ps and then to 100 K, and relaxed it. r²SCAN at 500 eV (PAW, Γ point, dipole correction) then relaxed it for up to 12 steps, towards 0.12 eV/Å. Atoms tagged 0 stayed where the potentials put them, and those tagged 2 moved as one body. The undoped stacks' and crystalline oxides' values were calculated beforehand in the DFT code, with the same PAW files. A threshold shift is the vacuum step of a blank, which is the same stack with a layer of HfO₂, less this stack's.", "check_against_measurements": "This method missed its check: for six elements, differences between mean shifts were 0.32 V off, where 0.25 was allowed and predicting no change gives 0.44. That supports a large change's direction, and not its size. The other quantities are unchecked. No measured shift was compared for Be. No measured shift was compared for Ra.", "limits": "There is no silicon channel, gate metal or fixed charge, and the layer was put at the interface by hand. The potentials have no explicit long-range electrostatics. PET-MAD's energies favour large dipoles more than r²SCAN's do, so it probably exaggerates differences between layers. The slab's free faces can set its gap. The melt's height is fixed by an assumed volume for each oxide, which the added thickness mostly repeats.", "note": "This is one small glass. Its step scatters from glass to glass by 0.6 to 1.2 V, depending on the layer, so only the mean of many is a prediction. A state's shares are as the DFT code divides it among the atoms, and another division would give other shares.", "zero_of_the_shifts": "The blank only adds HfO₂ to HfO₂, which should shift nothing, yet its vacuum step lies 0.26 ± 0.05 V from that of the stack with no layer, for an unknown cause. So the zero of these shifts is unsure by about that much, and those from the blank were mostly more negative than the measured ones.", "threshold_shift_of_all_cells_V": {"mean": -0.628, "standard_error": 0.077, "cells": 128, "mean_from_the_stack_with_no_layer": -0.363}, "r2SCAN": {"vacuum_step_hafnia_less_silica_eV": 1.056, "slab_gap_eV": 2.931, "highest_filled_state_shares": {"O": 0.95, "Si": 0.0, "Hf": 0.05, "Be": 0.0, "Ra": 0.01}, "lowest_empty_state_shares": {"O": 0.68, "Si": 0.25, "Hf": 0.01, "Be": 0.01, "Ra": 0.05}, "threshold_shift_V": -2.438, "largest_force_left_eV_per_angstrom": 0.64, "dopants": {"Be": {"effective_coordination_number": 2.79, "oxygen_bond_angstrom": 1.55, "share_of_its_oxygens_on_Si": 0.22, "share_of_its_oxygens_on_Hf": 0.56}, "Ra": {"effective_coordination_number": 4.79, "oxygen_bond_angstrom": 2.714, "share_of_its_oxygens_on_Si": 0.24, "share_of_its_oxygens_on_Hf": 0.76}}, "Si_O_Si_bridges": 46, "oxygens_on_one_Si": 4, "O_O_bonds": 0}, "structure_from_the_learned_potentials": {"cell_angstrom": [10.5, 10.5, 29.0], "elements": "O O O O O O O O Si O Si O O O Si O Si O O Si O Si O O Si Si Si O O O Si O O O Si O Si O O O Si O O O O O O O O Si Si Si Si O Si O O O O Si O O Si O Si O Si O O O Si Si Hf O O Hf Hf O O O O Hf O O O O O Hf O Hf O O O O Hf O O Hf O Hf O Hf O O O O O O Hf O O O O Hf Hf Hf O Hf O O Hf O O O Hf O Hf O O O Hf Hf O O Hf O Hf O O O Hf O Hf O Be Be O O O Be O Ra O Ra O Ra Ra Be O O", "tags": "0010101011011011001010000001111001010101011010001010001011110011101010112121222212122121111211212112121222112222121121221121221221221121111212111111111111111111", "positions_angstrom": [[5.346, 7.885, 5.594], [6.791, 5.822, 5.995], [8.034, 9.862, 10.193], [0.037, 2.566, 6.81], [4.923, 8.408, 12.658], [3.437, 4.273, 8.229], [7.986, 3.294, 12.259], [1.665, 0.792, 5.842], [3.948, 8.914, 11.471], [7.401, 1.883, 10.159], [1.586, 2.216, 6.604], [8.608, 5.655, 12.218], [0.201, 9.508, 11.189], [2.336, 8.826, 7.341], [8.256, 0.739, 9.417], [1.925, 3.318, 10.288], [7.77, 0.373, 6.443], [4.191, 5.452, 5.971], [7.286, 4.811, 10.071], [1.474, 7.513, 7.817], [5.924, 1.636, 12.164], [8.383, 5.905, 6.264], [7.542, 0.557, 8.039], [5.347, 9.317, 7.791], [9.937, 8.491, 6.054], [5.214, 8.133, 8.905], [2.143, 9.734, 5.98], [1.518, 3.894, 12.934], [6.586, 9.545, 14.492], [4.163, 10.491, 11.225], [10.189, 0.554, 11.267], [5.153, 6.782, 7.99], [8.458, 3.424, 8.13], [3.35, 2.223, 12.304], [2.932, 2.97, 9.044], [2.44, 8.52, 11.901], [5.375, 6.476, 6.393], [8.966, 7.425, 10.315], [8.534, 5.994, 7.89], [4.044, 8.267, 9.988], [9.028, 3.075, 6.632], [5.921, 4.915, 12.382], [9.844, 5.02, 9.966], [8.937, 9.77, 6.144], [0.489, 6.847, 11.742], [9.098, 7.178, 5.518], [3.725, 9.862, 5.539], [1.899, 6.135, 7.037], [9.833, 1.036, 9.732], [8.52, 4.809, 9.0], [6.384, 8.349, 13.438], [2.922, 4.879, 6.798], [5.168, 9.394, 6.162], [10.449, 7.977, 7.509], [7.742, 8.389, 10.686], [0.84, 8.941, 5.275], [6.486, 7.891, 9.852], [0.837, 1.511, 11.88], [8.784, 0.856, 12.181], [1.865, 2.771, 11.823], [6.382, 10.398, 5.729], [2.355, 1.893, 7.991], [1.14, 8.159, 10.984], [4.232, 2.274, 9.869], [7.501, 1.816, 11.754], [8.192, 1.866, 5.935], [4.484, 1.562, 11.321], [2.261, 3.598, 6.007], [1.47, 7.604, 9.477], [8.988, 4.465, 5.78], [9.666, 6.195, 11.09], [7.32, 4.746, 11.693], [3.953, 2.423, 23.299], [1.588, 4.354, 15.288], [2.664, 4.176, 23.669], [5.457, 7.716, 18.444], [1.287, 4.175, 22.2], [0.165, 9.425, 21.903], [7.945, 5.918, 21.709], [7.939, 9.42, 21.708], [6.782, 4.145, 19.981], [3.949, 9.423, 23.3], [5.381, 8.063, 16.343], [5.418, 5.924, 21.902], [5.104, 7.673, 23.721], [4.056, 4.225, 19.654], [2.691, 9.423, 21.717], [5.513, 4.148, 18.205], [9.288, 9.97, 17.587], [0.114, 3.986, 18.406], [9.139, 7.667, 19.166], [7.909, 7.672, 23.661], [9.317, 0.649, 19.893], [4.201, 9.38, 18.187], [1.286, 7.676, 22.201], [1.611, 7.608, 19.975], [2.658, 0.673, 23.671], [2.746, 9.404, 19.581], [9.666, 5.531, 17.726], [3.955, 5.923, 23.297], [1.48, 0.686, 20.084], [6.538, 4.175, 22.194], [4.264, 2.347, 18.018], [10.35, 7.676, 23.725], [5.105, 4.174, 23.722], [2.661, 7.676, 23.673], [1.54, 2.366, 18.008], [7.431, 4.156, 14.647], [9.198, 9.423, 23.292], [2.695, 5.927, 21.716], [0.167, 2.426, 21.903], [5.414, 9.425, 21.904], [3.939, 6.222, 17.908], [9.2, 2.424, 23.293], [5.402, 0.578, 18.432], [0.236, 0.629, 18.405], [5.101, 0.674, 23.724], [2.917, 2.436, 19.588], [7.908, 0.676, 23.657], [10.348, 0.674, 23.721], [5.717, 5.165, 14.436], [6.762, 0.71, 20.032], [7.911, 4.177, 23.67], [4.144, 7.682, 20.017], [6.531, 0.675, 22.192], [7.942, 2.432, 21.709], [8.23, 9.406, 19.531], [0.17, 5.926, 21.908], [10.352, 4.173, 23.723], [1.523, 4.32, 19.878], [1.284, 0.675, 22.199], [9.199, 5.922, 23.295], [6.76, 2.419, 18.042], [9.474, 2.362, 17.938], [6.534, 7.675, 22.191], [3.968, 0.696, 19.882], [2.962, 6.079, 19.701], [5.388, 0.425, 16.333], [1.607, 9.748, 17.901], [2.693, 2.421, 21.717], [8.195, 5.925, 19.546], [5.415, 2.425, 21.904], [8.089, 2.377, 19.616], [6.818, 7.625, 20.082], [0.589, 3.725, 14.327], [5.748, 9.487, 15.846], [7.518, 8.418, 12.277], [3.719, 5.475, 14.113], [9.302, 4.099, 19.88], [8.577, 3.732, 13.802], [5.18, 4.19, 16.17], [8.694, 7.547, 16.363], [9.781, 3.06, 14.348], [7.908, 1.542, 15.789], [6.768, 9.385, 18.157], [2.965, 7.473, 15.863], [3.339, 2.121, 15.707], [2.427, 4.743, 14.058], [6.569, 6.951, 14.225], [6.745, 5.956, 18.059]]}, "structure_after_r2SCAN": {"cell_angstrom": [10.5, 10.5, 29.0], "elements": "O O O O O O O O Si O Si O O O Si O Si O O Si O Si O O Si Si Si O O O Si O O O Si O Si O O O Si O O O O O O O O Si Si Si Si O Si O O O O Si O O Si O Si O Si O O O Si Si Hf O O Hf Hf O O O O Hf O O O O O Hf O Hf O O O O Hf O O Hf O Hf O Hf O O O O O O Hf O O O O Hf Hf Hf O Hf O O Hf O O O Hf O Hf O O O Hf Hf O O Hf O Hf O O O Hf O Hf O Be Be O O O Be O Ra O Ra O Ra Ra Be O O", "tags": "0010101011011011001010000001111001010101011010001010001011110011101010112121222212122121111211212112121222112222121121221121221221221121111212111111111111111111", "positions_angstrom": [[5.346, 7.885, 5.594], [6.791, 5.822, 5.995], [7.86, 9.931, 10.252], [0.037, 2.566, 6.81], [4.872, 8.344, 12.527], [3.437, 4.273, 8.229], [7.857, 3.386, 12.28], [1.665, 0.792, 5.842], [3.894, 8.922, 11.426], [7.414, 1.966, 10.127], [1.586, 2.216, 6.604], [8.45, 5.766, 12.172], [0.136, 9.52, 11.198], [2.336, 8.826, 7.341], [8.201, 0.753, 9.44], [1.87, 3.329, 10.219], [7.77, 0.373, 6.443], [4.191, 5.452, 5.971], [7.267, 4.823, 10.042], [1.474, 7.513, 7.817], [5.9, 1.61, 12.097], [8.383, 5.905, 6.264], [7.542, 0.557, 8.039], [5.347, 9.317, 7.791], [9.937, 8.491, 6.054], [5.214, 8.133, 8.905], [2.143, 9.734, 5.98], [1.261, 3.909, 12.817], [6.308, 9.282, 14.597], [4.035, 10.528, 11.274], [10.152, 0.575, 11.253], [5.153, 6.782, 7.99], [8.458, 3.424, 8.13], [3.296, 2.338, 12.261], [2.932, 2.97, 9.044], [2.374, 8.542, 11.854], [5.375, 6.476, 6.393], [8.93, 7.535, 10.3], [8.534, 5.994, 7.89], [3.998, 8.349, 9.913], [9.028, 3.075, 6.632], [5.714, 4.958, 12.252], [9.814, 5.082, 9.977], [8.937, 9.77, 6.144], [0.405, 6.883, 11.723], [9.098, 7.178, 5.518], [3.725, 9.862, 5.539], [1.899, 6.135, 7.037], [9.792, 0.988, 9.705], [8.52, 4.809, 9.0], [6.245, 8.197, 13.447], [2.922, 4.879, 6.798], [5.168, 9.394, 6.162], [10.449, 7.977, 7.509], [7.666, 8.433, 10.742], [0.84, 8.941, 5.275], [6.456, 7.884, 9.865], [0.867, 1.469, 11.832], [8.78, 0.965, 12.152], [1.792, 2.822, 11.762], [6.382, 10.398, 5.729], [2.355, 1.893, 7.991], [1.071, 8.172, 10.96], [4.211, 2.266, 9.851], [7.48, 1.914, 11.726], [8.192, 1.866, 5.935], [4.424, 1.588, 11.33], [2.261, 3.598, 6.007], [1.443, 7.608, 9.466], [8.988, 4.465, 5.78], [9.551, 6.263, 11.089], [7.168, 4.818, 11.691], [2.676, 2.039, 22.656], [0.83, 5.631, 14.471], [1.386, 3.792, 23.026], [4.252, 7.241, 17.768], [0.01, 3.791, 21.556], [-1.112, 9.041, 21.26], [6.668, 5.534, 21.066], [6.662, 9.036, 21.065], [5.51, 3.754, 19.361], [2.672, 9.039, 22.657], [4.399, 7.552, 15.665], [4.141, 5.54, 21.258], [3.826, 7.289, 23.077], [2.794, 3.83, 19.116], [1.414, 9.039, 21.074], [4.257, 3.818, 17.638], [7.966, 9.69, 17.099], [-1.17, 3.602, 17.835], [7.942, 7.368, 18.654], [6.632, 7.288, 23.018], [8.062, 0.303, 19.356], [2.928, 8.918, 17.486], [0.009, 7.292, 21.558], [0.354, 7.208, 19.301], [1.381, 0.289, 23.028], [1.476, 8.978, 18.919], [8.469, 5.224, 17.256], [2.678, 5.539, 22.654], [0.231, 0.277, 19.448], [5.261, 3.79, 21.551], [3.002, 2.03, 17.399], [9.073, 7.292, 23.081], [3.828, 3.79, 23.079], [1.384, 7.292, 23.029], [0.278, 2.002, 17.389], [6.781, 4.0, 14.576], [7.921, 9.039, 22.649], [1.418, 5.543, 21.073], [-1.11, 2.041, 21.26], [4.137, 9.041, 21.261], [2.84, 5.714, 17.32], [7.922, 2.04, 22.65], [4.116, 0.231, 17.782], [-1.037, 0.31, 17.848], [3.824, 0.29, 23.081], [1.649, 2.076, 18.954], [6.631, 0.292, 23.014], [9.071, 0.29, 23.078], [5.156, 5.228, 14.333], [5.475, 0.284, 19.386], [6.634, 3.792, 23.027], [2.894, 7.299, 19.362], [5.254, 0.291, 21.549], [6.664, 2.048, 21.066], [6.944, 9.091, 18.878], [-1.107, 5.542, 21.265], [9.075, 3.788, 23.08], [0.267, 3.905, 19.272], [0.007, 0.291, 21.556], [7.922, 5.538, 22.652], [5.462, 1.996, 17.471], [8.196, 1.997, 17.366], [5.256, 7.291, 21.548], [2.676, 0.287, 19.178], [1.743, 5.689, 19.072], [4.141, -0.033, 15.677], [0.237, 9.3, 17.239], [1.416, 2.037, 21.074], [7.007, 5.6, 18.887], [4.138, 2.041, 21.26], [6.813, 2.005, 19.002], [5.556, 7.282, 19.397], [0.097, 4.422, 14.024], [5.087, 9.034, 15.745], [7.431, 8.464, 12.319], [3.383, 5.695, 13.525], [8.025, 3.724, 19.297], [8.147, 3.809, 14.064], [4.224, 3.833, 15.557], [8.776, 7.437, 16.048], [9.532, 3.513, 14.475], [6.592, 1.334, 15.267], [5.467, 9.062, 17.42], [2.053, 7.874, 15.089], [2.28, 1.954, 15.052], [2.01, 5.22, 13.535], [6.506, 6.768, 14.095], [5.541, 5.522, 17.454]]}, "run_times": ["melt and quench of 2 cells with the learned potential PET-MAD, 64 runs (160 atoms): 2,158 to 6,108 s each on 4 vCPUs (AMD EPYC, Intel Xeon).", "r²SCAN relaxation, 128 runs (160 atoms): 242 to 1,417 s each on 16 vCPUs (AMD EPYC, Intel Xeon).", "HSE06 single point, 4 runs (160 atoms): 644 to 973 s each on 16 vCPUs (AMD EPYC, Intel Xeon)."]}